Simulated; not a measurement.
{"subject": "Segregation of Si in place of Cu to the coincidence interface of Al-terminated θ-CuAl2(001) with Ti(0001)", "series": ["Guests in place of Cu at the coincidence interface of Al-terminated θ-CuAl2(001) with Ti(0001), in which the guest changes", "Si in place of Cu at the interfaces of CuAl2 (θ phase), in which the other material or the faces that meet changes"], "method": "Plane-wave PAW r²SCAN, at a cutoff of 450 eV, with no spin–orbit coupling, zero-point energy or entropy. The periodic cell has 150 sites and one guest for every 1.08 nm² of the interface, 8.5 Å from its images. Its size is fixed, and its second interface, whose atoms are held, is 12.4 Å away across the CuAl2. The learned potential PET-MAD proposed forms at the interface from 38 starts. r²SCAN relaxed 6 of those forms, mostly the likeliest to be lowest. The perfect crystal, in a cell of 96 sites, was searched likewise. Throughout, the perfect crystal included, the guest replaces one Cu atom. It may prefer another sort of site, which isn't compared here. A guest beside a vacancy wasn't tried, and a large one may lie lower there. Nor was it tried on the sites of the Ti or inside that, where it may lie lower. Relaxations ran to 0.015 eV/Å, looser than the program's default, on 4 k-points with a Gaussian smearing of 0.25 eV. Each energy is a single point on 26 k-points, at a smearing of 0.15 eV, with a search for lower electronic states, extrapolated to no smearing. In those the program solves a few k-points and interpolates to the rest, which isn't its default, and the search's trials take a coarser mesh. The other cells' meshes are about as dense. The other methods are such single points on r²SCAN's lowest structures, scaled to their own volume of CuAl2: PBEsol (360 eV, lengths × 1.0011) and RPBE (360 eV, lengths × 1.0199). Neighbours are an element's atoms up to 1.25 times as far as its nearest. A Bader charge is left out where the program warned that the basins are ill-defined. A segregation energy is a form's energy less that of the guest's lowest form in the perfect crystal, so a negative one means that the interface binds it. Whether the guest would dissolve or precipitate isn't tested.", "known_errors": "In our tests on 6 cases at interfaces, twice the area moved the lowest segregation energy by 0.04 eV on average (8% of the mean size, and at most 0.11 eV), and the change in the work of separation by 0.07 eV on average (8% of the mean size, and at most 0.18 eV). Harder searches on other potentials found a form over 0.05 eV lower, in the bulk or at the interface, in none of 20 random cases, and on the faces in 4 of 20. None of those tests had a compound wire or SiO2. ", "lab_check": "Too few measurements could be compared to pass or fail our segregation energies at interfaces. Against the only one, a loosely measured enthalpy at Al's interface with Al₂O₃, r²SCAN bound the guest too weakly, by 57% of the measured size.", "clean_interface": {"method": "r²SCAN", "surface_cells_of_wire_and_partner": [3, 15], "angle_between_their_shortest_lattice_vectors_deg": 15.0, "wire_strain_percent": 0, "partner_principal_strains_percent": [0.1, -3.6], "wire_thickness_A": 12.4, "partner_thickness_A": 9.3, "wire_atoms_in_a_full_layer": 18, "wire_atoms_added_at_the_interface": 0, "wires_outer_layers": [{"atoms": 18, "spacing_from_the_partners_first_layer_A": 2.48}], "pairs_across_the_interface": {"Al-Ti": {"shortest_A": 2.63, "within_3.37_A": {"pairs_per_nm2": 43.5, "mean_A": 2.87}}, "Cu-Ti": {"shortest_A": 2.8, "within_3.5_A": {"pairs_per_nm2": 5.6, "mean_A": 2.9}}}, "work_of_separation_J_m2": 3.29, "parted_face": "The faces keep the interface's own arrangement or number of atoms, so they aren't both perfect.", "work_of_adhesion_against_a_perfect_face_J_m2": 3.26, "work_of_parting_one_layer_within_the_wire_J_m2": 2.17, "partner": "Every layer of it has distorted, by 0.51 to 0.76 Å.", "doubts": ["Some of these results are doubtful; see the notes after them."], "found_by": "learned potentials' searches over translations and the number of the wire's formula units, with the lowest forms relaxed in r²SCAN. The orientation and termination were chosen, and the interface was kept sharp.", "notes_on_the_results": {"doubts": ["It has an electronic state 0.10 eV a cell below the one in which it was relaxed."]}}, "doubts": ["Some of these results are doubtful; see the notes after them."], "in_the_perfect_crystal": [{"form": "in place of Cu", "r²SCAN": {"site_without_the_guest": {"neighbours": "2 Cu at a mean 2.40 Å and 8 Al at a mean 2.56 Å", "Voronoi_volume_A3": 12.1}, "guest_to_neighbours_A": {"Cu": [2.35, 2.36], "Al": [2.64, 2.64, 2.64, 2.64, 2.64, 2.64, 2.64, 2.64]}, "guest_Voronoi_volume_A3": 13.0, "largest_move_of_the_host_A": 0.09, "guest_Bader_charge_e": -2.14}}], "at_the_interface": [{"form": "off its site, 0.9 Å from the plane, with one Cu site left empty 2.3 Å away", "such_places_per_nm2": 0.93, "r²SCAN": {"site_without_the_guest": {"neighbours": "8 Al at a mean 2.57 Å, 1 Cu at a mean 2.51 Å and 1 Ti at a mean 2.92 Å", "Voronoi_volume_A3": 13.2}, "guest_off_that_site_A": 2.32, "guest_to_neighbours_A": {"Ti": [2.5, 2.63, 2.79, 2.83], "Al": [2.52, 2.54, 2.56, 2.57], "Cu": [2.67]}, "guest_Voronoi_volume_A3": 15.7, "largest_move_of_the_host_A": 1.51, "segregation_energy_eV": -1.21}}, {"form": "off its site, 0.9 Å from the plane, with one Cu site (the tightest) left empty 2.4 Å away", "such_places_per_nm2": 0.93, "r²SCAN": {"site_without_the_guest": {"neighbours": "8 Al at a mean 2.55 Å, 1 Cu at a mean 2.51 Å and 1 Ti at a mean 3.01 Å", "Voronoi_volume_A3": 13.1}, "guest_off_that_site_A": 2.37, "guest_to_neighbours_A": {"Al": [2.5, 2.54, 2.54, 2.6], "Ti": [2.54, 2.65, 2.78, 2.8], "Cu": [2.67]}, "guest_Voronoi_volume_A3": 15.7, "largest_move_of_the_host_A": 1.49, "segregation_energy_eV": -1.17}}, {"form": "off its site, 0.8 Å from the plane, with one Cu site left empty 2.8 Å away", "such_places_per_nm2": 0.93, "r²SCAN": {"site_without_the_guest": {"neighbours": "1 Cu at a mean 2.45 Å, 8 Al at a mean 2.59 Å and 1 Ti at a mean 2.80 Å", "Voronoi_volume_A3": 13.3}, "guest_off_that_site_A": 2.8, "guest_to_neighbours_A": {"Cu": [2.35], "Al": [2.48, 2.55, 2.55, 2.62], "Ti": [2.53, 2.6, 2.73, 2.76]}, "guest_Voronoi_volume_A3": 13.9, "largest_move_of_the_host_A": 1.5, "segregation_energy_eV": -1.07}}, {"form": "off its site, 1.0 Å from the plane, with one Cu site (the roomiest) left empty 2.3 Å away", "such_places_per_nm2": 0.93, "r²SCAN": {"site_without_the_guest": {"neighbours": "1 Cu at a mean 2.47 Å, 8 Al at a mean 2.61 Å and 1 Ti at a mean 2.83 Å", "Voronoi_volume_A3": 13.6}, "guest_off_that_site_A": 2.32, "guest_to_neighbours_A": {"Ti": [2.54, 2.64, 2.72, 2.75], "Al": [2.57, 2.57, 2.59, 2.6], "Cu": [2.62]}, "guest_Voronoi_volume_A3": 15.8, "largest_move_of_the_host_A": 1.76, "segregation_energy_eV": -0.81}}, {"form": "in place of Cu, 2.3 Å from the plane", "such_places_per_nm2": 0.93, "r²SCAN": {"site_without_the_guest": {"neighbours": "1 Cu at a mean 2.40 Å, 8 Al at a mean 2.57 Å and 1 Ti at a mean 2.93 Å", "Voronoi_volume_A3": 13.1}, "guest_to_neighbours_A": {"Cu": [2.33], "Al": [2.5, 2.55, 2.56, 2.59, 2.73, 2.73, 2.77, 2.93], "Ti": [2.77]}, "guest_Voronoi_volume_A3": 14.0, "largest_move_of_the_host_A": 0.2, "guest_Bader_charge_e": -2.17, "segregation_energy_eV": -0.18}}, {"form": "in place of Cu, 2.3 Å from the plane", "such_places_per_nm2": 0.93, "r²SCAN": {"site_without_the_guest": {"neighbours": "1 Cu at a mean 2.40 Å, 8 Al at a mean 2.58 Å and 1 Ti at a mean 2.92 Å", "Voronoi_volume_A3": 13.1}, "guest_to_neighbours_A": {"Cu": [2.32], "Al": [2.5, 2.56, 2.56, 2.57, 2.69, 2.74, 2.79, 3.01], "Ti": [2.77]}, "guest_Voronoi_volume_A3": 14.0, "largest_move_of_the_host_A": 0.23, "segregation_energy_eV": -0.17}}], "lowest_form": {"segregation_energy_eV": {"r²SCAN": -1.21, "PBEsol": -1.05, "RPBE": -1.08}, "agreement": "The methods agree on the sign. In r²SCAN, PBEsol and RPBE the interface binds the guest. They span 0.16 eV, or 13% of the largest."}, "cohesion": {"method": "The cell is parted between its two materials by 13 Å of vacuum, with a dipole correction, and relaxed. The change in the work of separation is the guest's energy on the faces less that in its lowest form at the interface (Rice and Wang's measure), so a positive one strengthens it and a negative one embrittles it. This is ideal brittle parting, with no plasticity, and it matters only as far as the guest gathers there. r²SCAN relaxed 5 of the potential's forms on the faces. The two materials stay joined at the cell's second interface.", "lab_check": "This sort missed its lab check, of the sign of a guest's effect on adhesion. With the guest in the lowest form that counted on either face, r²SCAN (in some cases r²SCAN+rVV10) had the right sign in 12 of 13 cases where it lowers a measured adhesion, and in 6 of 11 where it raises one (3 of 11 before we found values on oxides' faces unsound, and stopped counting them). With the guest kept on the wire's face those were 9 of 13 and 9 of 11. Most of the measurements are loose, and a bare face can be far more reactive than a real one.", "doubts": ["Some of these results are doubtful; see the notes after them."], "with_the_guest_on_the_face_of_the_wire": {"form": "in place of Cu, 0.8 Å beneath the outermost plane of the face of CuAl2, though open to the vacuum", "r²SCAN": {"site_without_the_guest": {"neighbours": "1 Cu at a mean 2.46 Å and 8 Al at a mean 2.54 Å", "Voronoi_volume_A3": 13.9}, "guest_to_neighbours_A": {"Cu": [2.45], "Al": [2.57, 2.57, 2.58, 2.59, 2.75, 2.75, 2.75, 2.78]}, "largest_move_of_the_host_A": 0.18, "change_in_work_function_eV": -0.04, "segregation_energy_eV": -0.01}, "change_in_work_of_separation_eV_per_guest": {"r²SCAN": 1.2, "PBEsol": 1.06, "RPBE": 1.08}, "at_this_coverage": {"r²SCAN": {"J_m2": 0.18, "percent_of_the_clean_work": 5.4}}, "agreement": "The methods agree on the sign. In r²SCAN, PBEsol and RPBE it raises the work of this parting, which isn't the easiest. They span 0.14 eV, or 12% of the largest."}, "with_the_guest_on_the_face_of_the_other_material": {"form": "1.2 Å beyond the outermost plane of the face of Ti, with one Cu site left empty on the other face", "r²SCAN": {"site_without_the_guest": {"neighbours": "8 Al at a mean 2.54 Å and 1 Cu at a mean 2.47 Å", "Voronoi_volume_A3": 13.8}, "guest_to_neighbours_A": {"Ti": [2.4, 2.67, 2.69, 2.89]}, "largest_move_of_the_host_A": 0.4, "change_in_work_function_eV": 0.09, "segregation_energy_eV": -0.8}, "change_in_work_of_separation_eV_per_guest": {"r²SCAN": 0.41, "PBEsol": 0.7, "RPBE": 0.61}, "at_this_coverage": {"r²SCAN": {"J_m2": 0.06, "percent_of_the_clean_work": 1.8}}, "agreement": "The methods agree on the sign. In r²SCAN, PBEsol and RPBE it raises the work of separation of the interface. They span 0.29 eV, or 41% of the largest."}, "notes_on_the_results": {"doubts": ["In r²SCAN, PBEsol and RPBE, on the faces, the cell without the guest is magnetic, and the guest can change its moments.", "The clean CuAl2 parts more easily within itself, so this isn't where the joint would break, and its own atoms may also gain by staying on the other face.", "So its faces are metastable, and the value of a guest that disturbs them is unsure by up to about 0.3 eV."]}}, "structure": {"about": "The lowest form at the interface, relaxed in r²SCAN, in Å, from the guest outwards. The interface is normal to z.", "cell": [[6.001, 6.001, 0.0], [-12.001, 6.001, 0.0], [-1.724, -0.366, 21.631]], "atoms": "Si 0.00 0.00 0.00; Ti 0.28 -1.63 1.89; Al 1.79 -1.75 -0.28; Al 0.64 2.45 0.03; Al -1.80 1.82 -0.09; Al 0.17 0.06 -2.56; Ti -0.50 1.27 2.25; Cu 2.21 0.90 -1.20; Ti 2.16 0.72 1.61; Ti -2.39 -0.56 1.41; Al -0.27 -3.75 -0.22; Al -2.75 -0.96 -2.40; Al -1.78 2.05 -2.75; Al 1.20 -2.77 -2.73; Cu -3.72 1.07 -1.28; Al -2.79 -2.97 -0.10; Al 4.15 -0.39 0.07; Cu -0.83 -1.87 -3.70; Al 1.27 3.14 -2.56; Al 3.28 -0.97 -2.53; Cu -0.88 4.00 -1.28; Cu 2.22 1.06 -3.65; Ti 3.19 -2.08 2.26; Ti 0.81 -0.09 4.38; Ti -1.14 4.14 1.52; Ti -1.68 -3.50 2.40; Ti -3.62 2.13 1.83; Ti -1.41 -1.53 4.13; Ti 1.77 -4.12 1.47; Al -4.74 -0.97 -0.13; Ti -2.57 0.90 4.11; Al 3.89 -3.27 -0.07; Ti 1.10 -2.71 4.16; Al 1.24 -0.97 -4.91; Al -3.70 3.63 -0.35; Cu 2.12 -4.57 -1.35; Al -1.76 0.12 -4.94; Ti -0.16 3.23 4.14; Ti 2.33 2.05 4.29; Al 0.18 2.04 -4.91; Al 4.18 2.17 -2.50; Ti -4.24 -2.43 2.15; Cu -3.79 1.03 -3.78; Ti 3.54 -0.27 4.14; Cu -0.81 4.10 -3.75; Ti -5.11 -0.05 2.49; Al -5.80 1.55 -0.15; Cu 5.54 -1.97 -1.33; Ti 5.63 0.33 2.22; Al -4.67 3.07 -2.77; Al -5.76 0.03 -2.54; Ti -4.00 -1.33 4.73; Al 0.11 -3.93 -4.97; Al -2.85 5.10 -2.62; Ti -2.83 3.53 4.55; Cu -0.82 -1.86 -6.14; Ti -0.68 1.40 6.29; Al 4.35 -4.03 -2.63; Al 4.27 0.14 -4.90; Al 3.17 -2.85 -4.92; Ti 5.91 -2.30 1.48; Cu 2.18 -4.88 -3.74; Cu 2.21 1.09 -6.05; Al -2.85 3.12 -5.01; Ti -3.75 4.94 2.21; Al 3.14 3.16 -4.87; Al 6.09 0.24 -2.64; Cu 5.25 -1.93 -3.73; Ti -5.03 2.06 4.16; Al 6.85 -0.21 -0.07; Al -4.74 -0.97 -4.96; Ti 2.22 -5.15 4.13; Ti 0.27 -1.80 6.80; Ti -2.21 -0.66 6.73; Ti 2.90 -2.12 6.17; Ti 2.52 0.48 6.67; Ti 4.33 -3.61 4.55; Al 0.32 0.05 -7.30; Cu -3.75 1.03 -6.20; Cu -0.75 4.06 -6.14; Ti 6.01 -1.43 4.20; Ti 5.58 1.22 4.81; Ti -1.91 -3.30 6.46; Ti 1.45 2.89 6.78; Al -1.67 2.01 -7.25; Ti -3.33 1.74 6.76; Ti -7.44 1.27 2.10; Ti -1.03 4.04 6.71; Al 3.18 -1.08 -7.18; Al -5.84 1.98 -4.99; Al 1.20 -2.89 -7.31; Al -2.82 -0.99 -7.48; Ti 1.44 -4.26 6.75; Cu 2.19 -4.91 -6.13; Al 1.26 3.00 -7.53; Al -8.27 0.00 -0.11; Cu 5.25 -1.92 -6.11; Ti -5.50 0.26 6.26; Ti -7.31 -0.33 4.19; Ti 5.03 -0.67 6.80; Al 4.25 2.10 -7.17; Ti 0.42 0.04 8.76; Cu 2.43 0.84 -8.41; Cu -0.66 -1.88 -8.60; Al 7.28 -0.95 -4.95; Al -7.75 0.15 -4.94; Al -4.74 3.08 -7.28; Ti -4.27 5.06 6.42; Al 4.22 -3.94 -7.26; Ti 3.03 -1.04 8.71; Ti -5.85 2.93 6.62; Al -2.80 5.10 -7.27; Ti -1.63 -2.10 8.97; Ti -0.15 2.77 8.96; Al -5.84 0.14 -7.35; Cu -3.72 1.18 -8.61; Cu -0.86 4.09 -8.52; Al 6.15 0.12 -7.32; Ti -4.32 -1.07 8.47; Al -0.99 0.72 -9.49; Ti -2.33 0.77 9.39; Ti 1.10 -2.83 9.35; Ti 2.62 1.66 9.33; Ti -3.13 3.67 8.67; Cu 2.14 -4.86 -8.52; Ti 4.09 -3.51 8.49; Cu 5.19 -1.92 -8.52; Ti 5.33 1.29 8.60; Ti -5.23 1.51 8.72; Cu 0.95 -0.62 -10.34; Ti -8.10 0.54 6.72; Al 1.76 1.78 -10.44; Cu 4.34 1.98 -9.62; Al -4.66 -1.05 -9.62; Ti 2.21 -5.62 8.91; Al 0.79 -3.13 -10.28; Al 3.47 -0.46 -10.33; Al -1.94 -1.71 -10.67; Al -2.48 2.85 -10.45; Cu -0.12 3.36 -10.71; Ti 6.16 -1.78 9.40; Al 4.07 -3.72 -10.00; Cu 3.73 -2.34 10.78; Ti -7.07 -0.56 9.24; Cu -4.85 0.07 10.81; Al -1.63 5.43 -10.43; Al -5.12 2.04 -10.58; Al 7.63 -1.32 -9.43; Al 5.99 0.39 -10.69; Cu 6.59 0.53 10.80"}, "notes_on_the_results": {"doubts": ["In r²SCAN, at the interface, the cell without the guest is magnetic, which may be an artefact."]}, "run_times": ["relaxations with the learned potential PET-MAD, which propose the guest's sites, 3 runs (96 to 150 atoms): 124 to 299 s each on 16 vCPUs (AMD EPYC).", "r²SCAN relaxation, 13 runs (96 to 150 atoms): 78 to 1,999 s each on 8 vCPUs (AMD EPYC, AMD EPYC 9755, Intel Xeon).", "r²SCAN single point, with a search for lower electronic states, in the DFT code, 2 runs (96 atoms): 289 to 375 s each on 8 vCPUs (AMD EPYC).", "PBEsol stresses of the perfect crystal, for its lattice, in the DFT code (6 atoms): 51 s on 16 vCPUs (AMD EPYC).", "PBEsol single point, with a search for lower electronic states, in the DFT code, 2 runs (96 atoms): 152 to 158 s each on 8 vCPUs (AMD EPYC).", "RPBE stresses of the perfect crystal, for its lattice, in the DFT code (6 atoms): 49 s on 16 vCPUs (AMD EPYC).", "RPBE single point, with a search for lower electronic states, in the DFT code, 2 runs (96 atoms): 117 to 138 s each on 8 vCPUs (AMD EPYC).", "r²SCAN single point, with a search for lower electronic states, in the DFT code (150 atoms): 2,812 s on 16 vCPUs (AMD EPYC).", "r²SCAN single point, with a search for lower electronic states, in the DFT code, 8 runs (150 atoms): 52 to 108 s each on one H100.", "PBEsol single point, with a search for lower electronic states, in the DFT code, 3 runs (150 atoms): 26 to 83 s each on one H100.", "PBEsol single point, with a search for lower electronic states, in the DFT code (150 atoms): 480 s on 16 vCPUs (AMD EPYC).", "RPBE single point, with a search for lower electronic states, in the DFT code, 3 runs (150 atoms): 29 to 195 s each on one H100.", "RPBE single point, with a search for lower electronic states, in the DFT code (150 atoms): 1,180 s on 16 vCPUs (Intel Xeon).", "r²SCAN relaxation, 2 runs (150 atoms): 1,210 to 4,657 s each on 16 vCPUs (AMD EPYC, Intel Xeon).", "r²SCAN relaxation, 7 runs (150 atoms): 38 to 65 s each on one H100.", "r²SCAN single point, with a search for lower electronic states, in the DFT code (150 atoms): 88 s on one H200.", "PBEsol single point, with a search for lower electronic states, in the DFT code (150 atoms): 78 s on one H200.", "RPBE single point, with a search for lower electronic states, in the DFT code (150 atoms): 129 s on one H200."]}